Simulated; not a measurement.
{"material": "amorphous Si₃N₄", "defect": "Rh in place of Si", "method": "These results are calculated by density functional theory, in the hybrid HSE06 unless a key names another functional. The film is modelled by 6 periodic cells, with no surface, which were chosen from 32 for a low energy, a wide gap and few dangling bonds. First learned NEP potentials quenched them from the melt at about 20 K/ps and a chosen density, with springs against gas molecules, and the learned PET-MAD-S 1.6 annealed those. r²SCAN then aged each by keeping whichever of over 100 local disturbances lowered it, and r²SCAN+rVV10 relaxed it to zero stress. Plain r²SCAN then relaxed its atoms once more. Each site is a random Si atom of a cell. The film only relaxes about the defect, and isn't melted or annealed with it, so an impurity that was there during growth may be bonded otherwise. Our plane-wave PAW DFT code relaxed each charge at fixed volume and spin, first in r²SCAN (500 eV) from distorted starts and from the neighbouring charges' structures, and then in HSE06 (450 eV) from the best of those, at Γ. Spin–orbit coupling and zero-point motion are left out. Charged cells have Kumagai and Oba's correction, and vertical levels that of Gake et al., both in our own code, with the film's dielectric constants from perturbation theory in r²SCAN, at Γ in one to three of its cells.", "known_error": "In our tests, mostly on vacancies, H and main-group guests in oxides and nitrides, a site's thermodynamic level in HSE06 moved by 0.05 eV in VASP at the same structures (root mean square), by 0.2 in a cell four times as large, and by 0.2 with 60% more starts, which moved a mean of six sites by 0.1. Most hardly moved, and a few by 1 eV or more. Those starts moved HSE06's vertical levels by 0.4 eV, and formation energies in both HSE06 and r²SCAN by 0.2, apart from two sites in Si₃N₄. Where we compared them, HSE06's gaps of such cells lay from about 1.5 eV under measured ones (SiO₂ and AlN) to about 1 over (Nb₂O₅), so whether a level near an edge is in a real film's gap isn't settled.", "check_against_measurements": "We found no measured level of an identified defect in an amorphous nitride. In HSE06, eleven vertical levels in amorphous oxides were 0.9 eV from measured absorption, photoemission and detrapping energies (root mean square), which misses our bar of 0.6, though an absorption also has the attraction that these leave out. The error in a change was 1.2 eV, against 2.1 for predicting none. HSE06's thermodynamic levels in two silicate glasses failed against redox potentials in melts: under 80% of pairs were in order, and changes were worse than predicting none. A melt compensates each charge and these cells don't, and the errors follow the defect's charge, by about 1 eV for each unit.", "definitions": "A level is the Fermi level at which two relaxed charges are equal in energy, whatever barrier lies between them. A vertical level keeps the atoms of its first charge, and has no attraction between electron and hole. Each method's edges are its own highest filled and lowest empty levels of the same cell with nothing added. They can be tail states, and they and the film's own traps can lie on the miscoordinated atoms that a fast quench leaves. U is the level at which a charge gains an electron less that at which it loses one. It is given only at sites where every carrier is on or beside the defect, and the spin on the Rh changes in both steps with no bond between anions made or broken, so its mean needn't be the difference of the mean levels. A carrier counts as spread if under about half of it lies in a sphere of 15 atoms' volume. So small a cell can't hold a shallow, hydrogen-like state. A state with no unpaired electron is spin-restricted. Each method has its own state of each charge, which is the lowest that it found, except that one with a spread carrier has to be 0.7 eV lower to count, and one with a carrier trapped elsewhere 0.5 eV. Charges that weren't tried can be lower, as the film itself can trap further carriers. A bond is any contact within 0.45 Å of the covalent radii's sum that no third atom bridges at over 80°. Formation energies have the Fermi level at the method's own valence edge, and exchange atoms with fcc Rh and Si. They leave out what the glass itself gained, where undoing the defect shows a gain. If the Rh held all the change, its formal valence would be the charge plus 4. An atom's spin or share is that in its Voronoi cell.", "charges_tried": ["+1", "0", "−1", "−2", "−3"], "site": "2 of 6", "place_angstrom": [7.69, 1.59, 10.31], "bonds_of_the_Si_that_was_there_in_r2scan": "N at 1.69, N at 1.70, N at 1.71, N at 1.83 Å", "the_host_cells_atoms_by_number_of_bonds_in_r2scan": {"N": {"2": 1, "3": 60, "4": 3}, "Si": {"4": 46, "5": 2}}, "structure_before_relaxing_made_from_the_r2scan_host": {"lattice_angstrom": [[10.619, -0.158, -0.106], [-0.158, 10.69, -0.141], [-0.106, -0.141, 10.479]], "positions_angstrom": {"N1": [0.55, 4.46, 7.62], "N2": [4.6, 6.64, 1.6], "N3": [0.06, 0.04, 9.48], "N4": [8.17, 7.61, 5.54], "N5": [5.01, 1.41, 7.91], "N6": [9.99, 6.92, 7.73], "N7": [3.79, 0.19, 2.84], "N8": [1.54, 6.43, 2.78], "N9": [5.34, 2.45, 2.53], "N10": [9.63, 4.79, 9.61], "N11": [8.57, 9.39, 0.23], "N12": [2.85, 2.61, 3.83], "N13": [8.96, 4.4, 1.33], "N14": [6.06, 8.9, 1.23], "N15": [9.39, 5.34, 3.94], "N16": [0.97, 1.73, 7.36], "N17": [8.9, 1.53, 7.37], "N18": [7.3, 2.91, 9.3], "N19": [1.65, 4.62, 5.12], "N20": [2.07, 8.1, 8.61], "N21": [0.48, 9.07, 1.73], "N22": [0.34, 3.34, 2.8], "N23": [2.88, 5.61, 7.9], "N24": [4.03, 3.67, 6.18], "N25": [1.42, 6.94, 6.08], "N26": [4.28, 9.87, 5.14], "N27": [3.47, 9.45, 0.34], "N28": [5.15, 1.53, 4.97], "N29": [1.36, 10.52, 4.1], "N30": [-0.05, 8.21, 4.43], "N31": [8.09, 2.64, 3.16], "N32": [10.11, 2.69, 4.92], "N33": [9.4, 1.93, 0.3], "N34": [3.03, 3.09, 8.62], "N35": [6.72, 2.96, 6.47], "N36": [8.3, 8.12, 2.8], "N37": [1.63, 1.11, 1.49], "N38": [6.93, 7.29, 7.66], "N39": [3.98, 5.3, 3.74], "N40": [2.85, 8.22, 4.15], "N41": [4.43, 7.19, 9.51], "N42": [4.89, 9.41, 8.45], "N43": [5.58, 4.73, 8.1], "N44": [5.77, 7.71, 4.06], "N45": [2.2, 6.57, 0.4], "N46": [4.1, 1.62, 0.25], "N47": [9.72, 0.06, 5.54], "N48": [6.36, 5.55, 5.37], "N49": [7.35, 0.08, 9.34], "N50": [6.81, -0.2, 6.52], "N51": [6.74, 5.3, 2.7], "N52": [0.83, 9.57, 6.78], "N53": [9.88, 0.44, 2.74], "N54": [7.0, 0.95, 1.13], "N55": [2.98, 3.95, 1.55], "N56": [4.83, 7.48, 6.45], "N57": [7.17, 5.92, -0.07], "N58": [9.87, 6.99, 0.83], "N59": [8.34, 4.55, 7.32], "N60": [5.41, 4.22, 0.36], "N61": [8.78, 9.35, 7.65], "N62": [2.68, 0.18, 8.81], "N63": [6.59, 10.54, 3.47], "N64": [0.72, 2.88, 10.04], "Si65": [0.19, 9.79, 5.16], "Si66": [4.62, 8.1, 0.63], "Si67": [0.58, 10.62, 2.52], "Si68": [3.36, 0.32, 1.18], "Si69": [1.91, 2.86, 2.38], "Si70": [5.16, 2.37, 6.41], "Si71": [6.01, 0.01, 8.06], "Si72": [3.22, 4.07, 4.69], "Si73": [8.54, 7.73, 7.23], "Si74": [5.89, 0.03, 5.09], "Si75": [6.84, 1.52, 2.72], "Si76": [4.31, 8.19, 5.04], "Si77": [8.51, -0.06, 6.72], "Si78": [5.98, 5.63, 1.19], "Si79": [5.6, 5.83, 3.87], "Si80": [3.21, 9.35, 9.07], "Si81": [0.13, 4.29, 4.31], "Si82": [1.45, 7.29, 4.33], "Si83": [6.7, 8.83, 2.92], "Si84": [3.69, 1.57, 9.02], "Si85": [9.71, 1.98, 3.33], "Si86": [8.93, 9.93, 9.21], "Si87": [9.95, 3.58, 0.15], "Si88": [8.23, 4.39, 2.87], "Si89": [1.65, 5.39, 6.66], "Si90": [4.47, 3.08, 1.15], "Si91": [3.94, 4.32, 7.79], "Si92": [1.3, 3.11, 8.44], "Si93": [10.22, 1.64, 6.21], "Si94": [6.99, 10.07, 0.37], "Si95": [4.25, 1.71, 3.57], "Si96": [9.39, 8.5, 1.46], "Si97": [3.05, 5.73, 2.02], "Si98": [9.09, 7.19, 4.14], "Si99": [6.51, 7.19, 5.89], "Si100": [0.37, 1.46, 0.15], "Si101": [1.14, 0.17, 8.07], "Si102": [8.85, 5.76, 0.32], "Si103": [7.93, 2.86, 7.65], "Si104": [2.77, 6.66, 9.3], "Si105": [0.94, 7.31, 1.36], "Si106": [5.31, 7.75, 8.09], "Si107": [6.71, 4.64, 6.7], "Si108": [2.96, 9.94, 4.0], "Si109": [6.38, 4.36, 9.57], "Si110": [0.9, 7.96, 7.35], "Si111": [9.78, 5.19, 8.0], "Rh112": [7.69, 1.59, 10.31]}}, "gap_in_hse06_ev": 4.48, "gap_in_r2scan_ev": 3.59, "levels": [{"charges": "+1/0", "above_valence_edge_in_hse06_ev": 1.31, "below_conduction_edge_in_hse06_ev": 3.17, "above_valence_edge_in_r2scan_ev": 0.81}, {"charges": "0/−1", "above_valence_edge_in_hse06_ev": 1.91, "below_conduction_edge_in_hse06_ev": 2.57, "above_valence_edge_in_r2scan_ev": 1.21}, {"charges": "−1/−2", "above_valence_edge_in_hse06_ev": 2.09, "below_conduction_edge_in_hse06_ev": 2.38, "above_valence_edge_in_r2scan_ev": 1.48}, {"charges": "−2/−3", "above_valence_edge_in_hse06_ev": 2.56, "below_conduction_edge_in_hse06_ev": 1.91, "above_valence_edge_in_r2scan_ev": 2.05}], "vertical_levels": [{"from_charge": "+1", "to_charge": "0", "above_valence_edge_in_hse06_ev": 2.15, "below_conduction_edge_in_hse06_ev": 2.33}, {"from_charge": "0", "to_charge": "+1", "above_valence_edge_in_hse06_ev": 0.54, "below_conduction_edge_in_hse06_ev": 3.93}, {"from_charge": "0", "to_charge": "−1", "above_valence_edge_in_hse06_ev": 2.97, "below_conduction_edge_in_hse06_ev": 1.51}, {"from_charge": "−1", "to_charge": "0", "above_valence_edge_in_hse06_ev": 0.87, "below_conduction_edge_in_hse06_ev": 3.61}, {"from_charge": "−1", "to_charge": "−2", "above_valence_edge_in_hse06_ev": 3.5, "below_conduction_edge_in_hse06_ev": 0.98}, {"from_charge": "−2", "to_charge": "−1", "above_valence_edge_in_hse06_ev": 0.89, "below_conduction_edge_in_hse06_ev": 3.59}, {"from_charge": "−2", "to_charge": "−3", "above_valence_edge_in_hse06_ev": 3.37, "below_conduction_edge_in_hse06_ev": 1.11}, {"from_charge": "−3", "to_charge": "−2", "above_valence_edge_in_hse06_ev": 1.74, "below_conduction_edge_in_hse06_ev": 2.74}], "u_by_charge_in_hse06_ev": {"−2": 0.47}, "states_in_hse06": [{"charge": "+1", "unpaired_electrons": 0, "carriers": "on or beside the defect", "lowest_of_the_charges_tried_at_fermi_levels": "below 1.31 eV", "formation_energy_in_r2scan_ev": 4.81, "correction_included_in_hse06_ev": 0.31, "bonds_of_the_added_Rh": "N at 1.89, N at 1.93, N at 2.10, N at 2.13, Si at 2.46 Å", "new_bonds_between_anions": ["N33–N53 at 1.47 Å"], "other_minima": [{"uncorrected_energy_over_this_in_hse06_ev": 0.77, "unpaired_electrons": 0}, {"uncorrected_energy_over_this_in_hse06_ev": 1.03, "unpaired_electrons": 2, "carriers": "some trapped elsewhere in the film"}], "unpaired_electrons_tried_in_either_method": [0, 2, 4], "starts": {"HSE06": 8, "r²SCAN": 21}, "largest_force_ev_per_angstrom": 0.014, "relaxed_positions_of_atoms_that_moved_over_0.15_angstrom": {"N11": [8.58, 9.24, 0.13], "N13": [8.82, 4.17, 1.25], "N18": [7.41, 3.0, 9.19], "N33": [9.78, 1.34, 1.09], "N53": [9.94, 0.67, 2.4], "N54": [7.28, 0.74, 1.37], "N58": [9.85, 6.83, 0.99], "N64": [0.53, 2.71, 9.95], "Si100": [0.52, 1.29, 0.17], "Rh112": [7.94, 1.83, 10.57]}}, {"charge": "0", "unpaired_electrons": 1, "carriers": "on or beside the defect", "lowest_of_the_charges_tried_at_fermi_levels": "above 1.31 eV and below 1.91 eV", "formation_energy_in_r2scan_ev": 5.62, "bonds_of_the_added_Rh": "N at 1.92, N at 1.95, N at 2.10, N at 2.28, Si at 2.36 Å", "new_bonds_between_anions": ["N33–N53 at 1.48 Å"], "atoms_with_most_spin": [{"atom": "Rh112", "spin": 0.62}], "other_minima": [{"uncorrected_energy_over_this_in_hse06_ev": 0.35, "unpaired_electrons": 1}, {"uncorrected_energy_over_this_in_hse06_ev": 0.92, "unpaired_electrons": 3}], "unpaired_electrons_tried_in_either_method": [1, 3, 5], "starts": {"HSE06": 3, "r²SCAN": 17}, "largest_force_ev_per_angstrom": 0.039, "relaxed_positions_of_atoms_that_moved_over_0.15_angstrom": {"N11": [8.59, 9.24, 0.14], "N18": [7.48, 3.02, 9.2], "N33": [9.8, 1.33, 1.15], "N49": [7.24, -0.07, 9.38], "N53": [9.95, 0.65, 2.45], "N54": [7.3, 0.68, 1.39], "N58": [9.89, 6.9, 0.95], "N64": [0.47, 2.76, 9.97], "Si85": [9.77, 2.12, 3.33], "Si87": [9.75, 3.51, -0.01], "Si100": [0.49, 1.33, 0.19], "Rh112": [7.96, 1.73, 10.58]}}, {"charge": "−1", "unpaired_electrons": 2, "carriers": "on or beside the defect", "lowest_of_the_charges_tried_at_fermi_levels": "above 1.91 eV and below 2.09 eV", "formation_energy_in_r2scan_ev": 6.83, "correction_included_in_hse06_ev": 0.06, "bonds_of_the_added_Rh": "N at 1.88, N at 1.93, N at 1.94, N at 2.21 Å", "atoms_with_most_spin": [{"atom": "Rh112", "spin": 1.22}, {"atom": "N33", "spin": 0.2, "from_the_added_atom_angstrom": 1.9, "bonds": "Si at 1.71, Si at 1.73, Rh at 1.94 Å"}, {"atom": "N18", "spin": 0.14, "from_the_added_atom_angstrom": 1.9, "bonds": "Si at 1.69, Si at 1.70, Rh at 1.93 Å"}, {"atom": "N54", "spin": 0.13, "from_the_added_atom_angstrom": 1.9, "bonds": "Si at 1.65, Si at 1.66, Rh at 1.88 Å"}], "other_minima": [{"uncorrected_energy_over_this_in_hse06_ev": 0.08, "unpaired_electrons": 0}, {"uncorrected_energy_over_this_in_hse06_ev": 0.23, "unpaired_electrons": 0}, {"uncorrected_energy_over_this_in_hse06_ev": 0.56, "unpaired_electrons": 2}], "unpaired_electrons_tried_in_either_method": [0, 2, 4], "starts": {"HSE06": 4, "r²SCAN": 21}, "largest_force_ev_per_angstrom": 0.008, "relaxed_positions_of_atoms_that_moved_over_0.15_angstrom": {"N18": [7.42, 3.08, 9.14], "N33": [9.57, 1.99, 0.69], "N42": [4.75, 9.39, 8.34], "N49": [7.18, -0.12, 9.38], "N54": [7.16, 0.68, 1.36], "Rh112": [7.65, 1.72, 10.5]}}, {"charge": "−2", "unpaired_electrons": 1, "carriers": "on or beside the defect", "lowest_of_the_charges_tried_at_fermi_levels": "above 2.09 eV and below 2.56 eV", "formation_energy_in_r2scan_ev": 8.31, "correction_included_in_hse06_ev": 0.49, "bonds_of_the_added_Rh": "N at 1.97, N at 2.00, N at 2.10, N at 2.18, Si at 2.33, N at 2.54 Å", "atoms_with_most_spin": [{"atom": "Rh112", "spin": 0.61}, {"atom": "N18", "spin": 0.11, "from_the_added_atom_angstrom": 2.1, "bonds": "Si at 1.77, Si at 1.77, Si at 1.95, Rh at 2.10 Å"}], "other_minima": [{"uncorrected_energy_over_this_in_hse06_ev": 0.12, "unpaired_electrons": 1}], "unpaired_electrons_tried_in_either_method": [1, 3], "starts": {"HSE06": 2, "r²SCAN": 15}, "largest_force_ev_per_angstrom": 0.029, "relaxed_positions_of_atoms_that_moved_over_0.15_angstrom": {"N10": [9.7, 5.02, 9.63], "N11": [8.57, 9.22, 0.2], "N17": [8.85, 1.46, 7.55], "N18": [7.82, 3.21, 9.38], "N22": [0.33, 3.18, 2.97], "N32": [9.86, 2.97, 5.36], "N33": [9.57, 1.96, 0.7], "N42": [4.52, 9.31, 8.09], "N49": [6.75, -0.42, 9.35], "N53": [9.87, 0.25, 2.68], "N54": [7.18, 0.73, 1.11], "N56": [4.78, 7.36, 6.35], "N58": [9.91, 7.02, 1.03], "N64": [0.45, 2.9, 9.83], "Si71": [5.79, -0.13, 7.99], "Si75": [6.87, 1.44, 2.58], "Si81": [0.02, 4.16, 4.46], "Si85": [9.6, 1.88, 2.46], "Si87": [9.59, 3.58, -0.1], "Si94": [6.94, 9.87, 0.33], "Si103": [8.06, 2.95, 7.64], "Si106": [5.18, 7.72, 8.0], "Si109": [6.54, 4.4, 9.6], "Rh112": [7.86, 1.16, 9.87]}}, {"charge": "−3", "unpaired_electrons": 0, "carriers": "on or beside the defect", "lowest_of_the_charges_tried_at_fermi_levels": "above 2.56 eV", "formation_energy_in_r2scan_ev": 10.36, "correction_included_in_hse06_ev": 1.4, "bonds_of_the_added_Rh": "N at 1.99, N at 2.06, N at 2.14, Si at 2.19, N at 2.25, N at 2.54 Å", "unpaired_electrons_tried_in_either_method": [0, 2, 4], "starts": {"HSE06": 1, "r²SCAN": 15}, "largest_force_ev_per_angstrom": 0.014, "relaxed_positions_of_atoms_that_moved_over_0.15_angstrom": {"N3": [0.17, 0.02, 9.58], "N10": [9.68, 5.01, 9.62], "N11": [8.55, 9.09, 0.17], "N17": [8.86, 1.49, 7.55], "N18": [7.76, 3.23, 9.38], "N22": [0.35, 3.21, 2.97], "N32": [9.89, 2.96, 5.33], "N33": [9.62, 1.99, 0.73], "N42": [4.47, 9.3, 8.03], "N49": [6.63, -0.37, 9.37], "N53": [9.88, 0.27, 2.72], "N54": [7.32, 0.67, 1.17], "N56": [4.78, 7.34, 6.34], "N58": [9.92, 6.97, 1.05], "N64": [0.44, 2.89, 9.8], "Si71": [5.75, -0.12, 8.0], "Si75": [6.9, 1.42, 2.58], "Si81": [0.03, 4.16, 4.45], "Si85": [9.61, 1.9, 2.48], "Si86": [9.02, 9.95, 9.38], "Si87": [9.54, 3.56, -0.12], "Si94": [6.97, 9.88, 0.29], "Si106": [5.16, 7.73, 7.98], "Si109": [6.52, 4.42, 9.6], "Rh112": [8.01, 1.06, 9.91]}}]}